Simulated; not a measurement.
{"formula": "KAlGeO4", "space_group": "P6_3", "property": "refractive index and optical absorption", "method": {"name": "r²SCAN by independent particles, moved to HSE06's gap, without excitons, local fields, phonons or spin–orbit coupling", "program": "dft", "known_error": "In our tests on 54 crystals with direct gaps over 1.2 eV, it missed the refractive index measured below the gap by 3% on average, while Abbe numbers were about a quarter too high, and absorption near the edge was often only half the measured."}, "notes": ["Coordinates of k are in the reciprocal axes of the conventional cell.", "The remaining notes are on the crystal's structure and ground state.", "The gap in r²SCAN is typically 20 to 30% too narrow, by our tests."], "values": {"refractive_index_at_long_wavelengths": 1.56, "electronic_permittivity": 2.44, "refractive_index_at_589_nm": 1.58, "refractive_index_at_589_nm_by_polarisation": {"across c": 1.58, "along c": 1.57}, "birefringence_at_long_wavelengths": 0.015, "birefringence_at_589_nm": 0.016, "abbe_number": 61, "onset_of_direct_absorption_at_1_per_μm_eV": 6.61, "onset_above_band_gap_eV": 0.91, "onset_of_direct_absorption_at_10_per_μm_eV": 6.99, "direct_absorption_at_589_nm_per_μm": 0, "efficiency_of_an_ideal_solar_cell_0.5_μm_thick_by_direct_absorption_percent": 0.0}, "structure": {"cell": {"a": 5.234, "c": 9.041}, "sites": [["K", "2a", 0, 0, 0], ["Al", "2b", "1/3", "2/3", 0.1897], ["Ge", "2b", "1/3", "2/3", 0.8061], ["O", "2b", "1/3", "2/3", 0.998], ["O", "6c", -0.0008, 0.3658, 0.2485]], "relaxed_in": "r²SCAN", "starting_structure": "a calculated one from the Open Quantum Materials Database"}, "ground_state": {"method": "r²SCAN", "program": "dft", "energy_above_hull_meV_per_atom": 11, "magnetic_order": "none"}, "notes_on_the_results": {"notes": ["Every transition is moved up by 1.15 eV, which makes the least direct gap 5.80 eV, as in HSE06. The band gap in HSE06 is 5.70 eV, and without phonons nothing is absorbed between the two.", "The transition across r²SCAN's least direct gap, at a point near k = (0, 0, 0.07), is forbidden or nearly so: its Kane energy 2|p|²/m is under 0.01 eV. The first transition at that point whose mean Kane energy is 1 eV or more lies 0.83 eV higher.", "Direct absorption that is under 1 per μm, but can still matter in a thick piece, begins at the least direct gap of 5.80 eV.", "Some polarisation reaches 1 per μm at 6.60 eV, and at 6.70 eV all of them do, a spread of 0.10 eV. By axis, it is first reached at 6.60 eV across c and 6.70 eV along c.", "Up to 13 eV, the mean ε₂, smoothed by 0.1 eV, has peaks of 1.7 at 9.1 eV, 2.4 at 11.8 eV and 2.4 at 12.7 eV.", "The onsets share the error of HSE06's gap. In our tests on crystals other than halides to which it gave 4 to 6 eV, HSE06 missed 14 measured band gaps by 0.4 eV on average, nearly always too narrow, and 28 edges of absorption by as much, either way.", "The remaining notes are on the crystal's structure and ground state.", "The crystal lies 11 meV per atom above another structure of this formula, one from the Materials Project in space group P6_3 too but with its atoms arranged differently."]}, "run_times": {"this_property": ["HSE06 single point with band energies (14 atoms, 32 k-points, bands at 5 k-points): 19 s on 16 vCPUs (Intel Xeon).", "r²SCAN single point with independent-particle optics (14 atoms, 81 k-points, 95 bands, k·p interpolation between the k-points): 28 s on 4 vCPUs (AMD EPYC).", "r²SCAN single point with independent-particle optics (14 atoms, 81 k-points, 1 k-point for the optics, 29 empty bands): 12 s on 4 vCPUs (AMD EPYC).", "Together these used 7.7 vCPU-minutes."]}}